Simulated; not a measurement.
{"formula": "CaZrO3", "space_group": "Pnma", "property": "the elastic constants, and the bulk, shear and Young's moduli", "method": {"name": "small strains, starting from the crystal as relaxed in r²SCAN+D3", "program": "our DFT code", "run_in": "r²SCAN+D3", "as_run": ["Our DFT code strained the relaxed crystal, in r²SCAN+D3."], "in_general": "The cell is strained slightly along each independent direction, its atoms are relaxed, and the elastic constants are read from the stresses, in the ground state's own method and magnetic order. The moduli are Hill's means for a dense polycrystal at 0 K. They say how a perfect crystal gives at first, and nothing of when it yields or breaks. Our DFT code, VASP or ABINIT gives the forces and stresses, and our own scripts fit the constants to them. Outside our DFT code they also relax the atoms, and they correct VASP's stress for its cutoff."}, "notes": ["Our DFT code strained the relaxed crystal, in r²SCAN+D3."], "structure": {"cell": {"a": 5.755, "b": 7.986, "c": 5.56}, "sites": [["Ca", "4c", 0.0523, 0.25, 0.4861], ["Zr", "4a", 0, 0, 0], ["O", "4c", 0.458, 0.25, 0.6088], ["O", "8d", 0.1996, 0.5577, 0.6968]], "relaxed_in": "r²SCAN+D3", "starting_structure": "a measured one from the Crystallography Open Database"}, "values": {"bulk_modulus_in_GPa": 167, "shear_modulus_in_GPa": 95, "Young's_modulus_in_GPa": 239}, "notes_on_the_results": {"notes": ["Elastic constants in GPa (atoms relaxed under strains of about 1%, x along a and y in the plane of a and b): C₁₁ = 318, C₁₂ = 93.1, C₁₃ = 122, C₂₂ = 298, C₂₃ = 92.4, C₃₃ = 272, C₄₄ = 85.3, C₅₅ = 99.4, C₆₆ = 97.9.", "A polycrystal, by Hill's mean: bulk modulus 167 GPa, shear modulus 94.7 GPa, Young's modulus 239 GPa, Poisson's ratio 0.26."]}, "run_times": {"this_calculation": ["Our DFT code, r²SCAN+D3 relaxation in a fixed cell for the elastic constants, 7 runs (20 atoms, 72 k-points): from 7 s (2 steps) to 25 s (4 steps) on 16 vCPUs, summing to 88 s."]}}